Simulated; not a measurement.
{"material": "amorphous In₆₄Si₂₀Zn₁₆ oxide", "nominal_atomic_percent": {"In": 25.4, "O": 60.32, "Si": 7.94, "Zn": 6.35}, "how_its_cells_were_made": "The learned potential PET-MAD-S 1.6 cooled 6 melts of about 101 atoms (starting temperature 2900 to 3700 K) at 64 to 82 K/ps, with its pressure corrected to DFT's, to 45% of their starting temperature, and then to 300 K in a few ps. VASP, in r²SCAN+rVV10 without spin, then relaxed each glass's atoms and volume at 0 K. Springs kept the hot anions from pairing. So fast a quench leaves more disorder than a real glass has, and the composition may really crystallise or unmix.", "cell": "Number 3 of 6. One cell's values scatter about the glass's.", "atoms_in_the_cell": {"In": 26, "O": 61, "Si": 8, "Zn": 6}, "structure": {"method": "A learned potential's quench, last relaxed in r²SCAN+rVV10 by our DFT code.", "cubic_cell_side_angstrom": 10.947, "positions_angstrom": {"In": [[2.23, 10.26, 10.43], [10.44, 5.09, 4.64], [7.66, 7.85, 6.04], [7.22, 9.66, 2.53], [9.75, 2.97, 8.74], [7.68, 7.19, 10.47], [10.11, 6.71, 7.7], [9.1, 9.88, 8.47], [2.64, 0.08, 7.07], [4.52, 1.93, 4.85], [0.16, 8.79, 5.06], [3.85, 9.27, 4.56], [4.72, 5.11, 8.71], [8.47, 1.22, 0.84], [6.14, 2.02, 8.16], [5.2, 9.24, 8.09], [5.14, 2.16, 1.59], [5.27, 6.81, 3.28], [7.59, 3.42, 3.33], [2.14, 7.73, 2.01], [2.6, 7.61, 7.42], [2.44, 0.99, 2.46], [3.1, 2.43, 9.8], [2.0, 3.71, 6.57], [1.36, 5.24, 9.78], [10.87, 9.97, 1.84]], "O": [[3.43, 2.69, 3.09], [7.8, 3.25, 8.25], [2.14, 8.94, 5.9], [9.41, 1.37, 5.54], [6.26, 0.12, 0.97], [9.67, 5.99, 2.69], [5.44, 0.23, 9.21], [6.34, 5.77, 9.91], [0.27, 6.33, 0.46], [3.39, 5.56, 10.39], [2.64, 4.11, 8.47], [9.26, 7.98, 9.41], [4.79, 6.81, 1.22], [0.38, 8.21, 2.99], [10.5, 4.88, 8.79], [7.16, 9.48, 7.29], [1.44, 3.34, 10.84], [3.1, 9.48, 8.5], [4.7, 10.19, 6.28], [6.06, 2.08, 3.46], [3.27, 5.79, 6.47], [5.64, 8.87, 3.46], [7.07, 5.61, 2.98], [3.31, 7.5, 3.68], [7.92, 0.06, 9.92], [7.8, 10.64, 4.33], [2.62, 5.51, 1.93], [10.42, 10.57, 3.87], [8.35, 7.75, 4.11], [2.05, 10.04, 1.72], [0.14, 2.75, 7.02], [4.93, 4.2, 1.16], [10.6, 3.97, 1.64], [4.5, 7.26, 8.45], [2.53, 8.17, 10.94], [7.81, 7.73, 1.59], [1.05, 7.1, 8.68], [0.55, 1.44, 1.67], [9.81, 0.84, 8.05], [5.6, 7.04, 5.58], [8.6, 4.23, 4.95], [2.07, 0.87, 9.02], [6.2, 1.69, 6.18], [5.6, 4.63, 6.82], [6.16, 8.9, 10.22], [8.87, 10.29, 1.51], [3.56, 1.25, 0.58], [9.71, 8.77, 6.72], [3.29, 2.07, 6.51], [0.76, 0.2, 6.23], [7.23, 2.87, 1.13], [8.17, 6.23, 7.16], [8.7, 5.41, 0.32], [9.94, 2.28, 10.72], [8.92, 1.75, 2.98], [0.1, 6.65, 5.78], [0.14, 9.85, 10.6], [1.29, 4.11, 4.67], [3.43, 0.26, 4.12], [4.59, 4.95, 4.34], [5.07, 3.13, 9.5]], "Si": [[4.77, 5.63, 5.82], [9.16, 0.61, 4.14], [0.23, 2.72, 0.76], [10.06, 5.43, 1.16], [3.93, 5.43, 0.97], [6.42, 10.54, 10.37], [8.21, 6.77, 2.86], [10.58, 1.23, 6.66]], "Zn": [[6.6, 10.82, 5.84], [7.63, 4.44, 6.7], [6.82, 4.34, 0.05], [0.24, 8.0, 10.28], [2.8, 4.46, 3.52], [4.3, 7.67, 10.41]]}}, "density": {"method": "The volume that VASP's r²SCAN+rVV10 gave after the learned potential's quench.", "known_error": "It was 4% from the measured density (root mean square) in 45 oxide glasses and dense films.", "g_per_cm3": 5.79}, "thermal_conductivity": {"method": "Calculated by the harmonic theory of Allen and Feldman, in r²SCAN+rVV10 without spin, by our plane-wave PAW DFT code. That relaxed the cell's atoms again at its volume, to 0.003 eV/Å, and found its force constants by perturbation theory, at 500 eV and Γ. They were interpolated to 4×4×4 wavevectors, with the long-ranged forces of the Born charges. A mode's diffusivity sums its couplings to the others by the heat flux, and we gave that sum's delta function a Gaussian's standard deviation of 1 meV, which is four spacings of the lower half of the modes. The modes have Bose–Einstein statistics, and the structure is frozen at every temperature. Anharmonicity, the long free paths of sound waves, any electrons' heat and a film's interfaces are left out.", "known_error": "It usually reads low, and it failed its check on films. For about 55 bulk oxide glasses at room temperature, it gave a median 0.8 of the measured value, and 0.65 to 1.1 for eight in ten. About a quarter of those were measured as diffusivities, which we multiplied by our own heat capacities. For 19 oxide and nitride films the median was 0.8 too, but that range was 0.5 to 1.6, and it predicted the changes between one laboratory's films no better than assuming none. In–Zn and In–Ga–Zn oxides read 0.45 to 0.75, and no oxide of Hf or Zr could be checked. Other temperatures are nearly unchecked, and the cold values can be much lower still, as Si₃N₄'s was at 100 K.", "at_300_k_w_per_m_k": 0.664, "along_x_y_and_z_at_300_k_w_per_m_k": [0.647, 0.662, 0.684], "by_temperature_w_per_m_k": {"100 K": 0.404, "150 K": 0.511, "200 K": 0.582, "250 K": 0.63, "300 K": 0.664, "400 K": 0.706, "500 K": 0.729, "600 K": 0.744}}, "dielectric_response": {"method": "Perturbation theory in r²SCAN+rVV10 by our DFT code, on a shifted 2×2×2 mesh, with the ions' part from the harmonic modes at Γ. One soft mode can dominate that part in a cell.", "known_error": "These weren't themselves checked against measurements. In 356 oxide cells both constants were a median 2% above those of a method in VASP, whose static constant erred by about 25% against measured oxides. That one was 1.6 to 1.8 times too high for five of nine films with much La or Zr, and only 0.4 to 0.6 of the four highest measured constants, those of Nb₂O₅, SrTa₂O₆, LaLuO₃ and a bismuth borate.", "electronic_dielectric_constant": 3.89, "static_dielectric_constant": 13.1, "mean_born_charges_e": {"In": 3.21, "O": -2.0, "Si": 3.2, "Zn": 2.14}}, "run_times": ["r²SCAN+rVV10 relaxation, perturbation theory with a field and Allen–Feldman sums in our DFT code (101 atoms): 670 s on 16 vCPUs (AMD EPYC)."]}